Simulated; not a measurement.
{"formula": "Sr2AgTe3", "space_group": "Cmcm", "property": "plasma frequency and Fermi velocity", "method": {"name": "r²SCAN+rVV10", "program": "The DFT code and BoltzTraP2 26.3.1", "known_error": "In our tests on 28 metals, its plasma frequencies missed the measured ones by 13% in the median and were mostly too high, most of all in the magnets Fe and FeSn, at 1.7 and 2.6 times the measured."}, "notes": ["BoltzTraP2 interpolated the bands from 114 irreducible k-points. The sums over the Fermi surface are at 300 K, without spin–orbit coupling. The plasma frequency is Drude's, unscreened. All electrons are taken to have one mean free path λ, which isn't calculated. Correlations that make electrons heavier are left out."], "values": {"plasma_frequency_eV": 1.84, "rms_fermi_velocity_1e5_m_per_s": 2.59, "resistivity_times_mean_free_path_1e-16_ohm_m2": 39.5, "lowest_plasma_frequency_eV": 1.34, "highest_plasma_frequency_eV": 2.19, "resistivity_times_mean_free_path_along_best_axis_1e-16_ohm_m2": 29.4, "resistivity_times_mean_free_path_along_worst_axis_1e-16_ohm_m2": 69.3}, "structure": {"cell": {"a": 4.526, "b": 14.405, "c": 12.125}, "sites": [["Ag", "4c", 0, 0.4692, 0.25], ["Sr", "4a", 0, 0, 0], ["Sr", "4c", 0, 0.7538, 0.25], ["Te", "4c", 0, 0.0821, 0.25], ["Te", "8f", 0, 0.3434, 0.0731]], "relaxed_in": "r²SCAN+rVV10", "starting_structure": "a calculated one from the Alexandria database"}, "ground_state": {"method": "r²SCAN+rVV10", "program": "dft", "energy_above_hull_meV_per_atom": 121, "magnetic_order": "none"}, "notes_on_the_results": {"notes": ["The plasma frequency is 2.19 eV along a, 1.89 along b and 1.34 along c, with a root mean square of 1.84. On their own k-mesh, these sums have 0.64 states per eV and atom at the Fermi level.", "The resistivity times λ is 29.4 × 10⁻¹⁶ Ω m² along a, 36.3 along b and 69.3 along c, with a harmonic mean of 39.5."]}, "run_times": {"this_property": ["r²SCAN+rVV10 single point with band energies, 3 runs (12 atoms, 108 k-points): from 13 s (bands at 114 k-points) to 55 s (bands at 320 k-points) on 16 vCPUs, summing to 83 s.", "BoltzTraP2, band interpolation and Boltzmann transport, 2 runs (12 atoms, 7 bands): 2 s (50 irreducible k-points) and 2 s (114 irreducible k-points) on 4 vCPUs (AMD EPYC).", "Together these used 22 vCPU-minutes."]}}